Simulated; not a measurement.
{"formula": "SrMg2Au4Zn", "space_group": "R-3m", "property": "Bader charges", "method": {"name": "r²SCAN, with Bader's analysis of the density", "program": "our DFT code", "known_error": "In our tests on over 100 crystals, our DFT code's and VASP's mean charges of an element differed by 0.01 e in the median, and by about 0.3 e at most, in perchlorates, where our DFT code's match a calculation with all the electrons."}, "notes": ["Sites are numbered by element in the order of the structure's list, and are given only where an element's atoms differ by 0.05 e or more.", "A Bader charge is not an oxidation state: in a salt it's usually smaller, and in an alloy it also counts how the atoms share the space.", "Our own script averages the atoms' charges, and gives any maximum of the density on a bond between two like atoms of a non-metal or metalloid to those atoms.", "Electrons between the atoms, as in an electride, count as an atom's unless the density has a maximum there.", "The values leave out spin–orbit coupling."], "values": {"mean_charges_e": {"Sr": 1.44, "Mg": 1.59, "Au": -1.28, "Zn": 0.51}, "charges_of_unlike_sites_e": {"Au1": -1.07, "Au2": -1.5}, "mean_basin_volumes_Å3": {"Sr": 19.9, "Mg": 6.2, "Au": 30.1, "Zn": 12.1}}, "structure": {"cell": {"a": 4.534, "c": 27.756}, "sites": [["Sr", "3a", 0, 0, 0], ["Mg", "6c", 0, 0, 0.2347], ["Au", "6c", 0, 0, 0.1338], ["Au", "6c", 0, 0, 0.4045], ["Zn", "3b", 0, 0, 0.5]], "relaxed_in": "r²SCAN", "starting_structure": "a calculated one from the Alexandria database"}, "ground_state": {"method": "r²SCAN", "program": "our DFT code", "energy_above_hull_meV_per_atom": 72, "magnetic_order": "none"}, "run_times": {"this_property": ["Our DFT code, r²SCAN single point with Bader charges (8 atoms, 578 k-points): 38 s on 4 vCPUs (Intel Xeon)."]}}